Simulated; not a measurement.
{"formula": "Zn4TeSe3", "space_group": "R3m", "property": "point defect", "of": {"defect": "Mn on Zn's site", "site": ["Zn", "3a", 0, 0, 0.4943]}, "method": {"name": "HSE06 supercell at one k-point, with the atoms held where r²SCAN+rVV10 left them after a search in PBEsol, and corrected for its size", "program": "VASP 6.6.1, with our DFT code for the band gap and the permittivities, and pydefect 0.10.1 for the correction", "known_error": "Twelve levels of V to Ni in five semiconductors, none an oxide or halide, lay 0.2 eV too near the valence band on average and up to 0.75."}, "notes": ["Charges from +3 to −1 were calculated, in a supercell of 56 atoms whose images lie 10.8 Å apart. There, at one mean-value k-point, away from Γ, VASP relaxed 27 defect structures with PBEsol, and then, with r²SCAN+rVV10, the best at each charge that the defect held. A relaxation stops, often at its first step in the second functional, once it is predicted to gain under 4 meV more in the first or 8 meV in the second, and that gain is counted. One that runs out of steps may have up to 50 meV left. The size correction (after Kumagai and Oba) uses a static permittivity of 9.6 to 9.8 by axis. Of three sites it is on the one that is lowest at a charge of +3, by 0.00 and 0.32 eV in PBEsol. Its other charges were started only there, and on another site its levels may differ. Of the four sites that Zn has, only three were calculated.", "Where Mn has a partly filled d or f shell, its levels are less sure, since its structures and spins are r²SCAN's, and a hybrid too can misplace such a shell.", "Only the nearest neighbours are listed, so longer bonds may be left out.", "The remaining notes are on the crystal's structure and ground state.", "Without spin–orbit coupling, a narrow gap in r²SCAN+rVV10 of a compound of Sb, Te, Hg or Tl can be too wide as well as too narrow.", "With spin–orbit coupling a gap in r²SCAN+rVV10 is usually too narrow, so it needn't be nearer the real one than the gap without."], "structure": {"cell": {"a": 4.07, "c": 39.843}, "sites": [["Zn", "3a", 0, 0, 0], ["Zn", "3a", 0, 0, 0.2418], ["Zn", "3a", 0, 0, 0.4943], ["Zn", "3a", 0, 0, 0.7469], ["Te", "3a", 0, 0, 0.3077], ["Se", "3a", 0, 0, 0.061], ["Se", "3a", 0, 0, 0.5557], ["Se", "3a", 0, 0, 0.8083]], "relaxed_in": "r²SCAN+rVV10", "starting_structure": "a calculated one from the Alexandria database"}, "values": {"host_band_gap_eV": 1.52, "stable_charges": [0], "transition_levels": []}, "ground_state": {"method": "r²SCAN+rVV10", "program": "our DFT code", "energy_above_hull_meV_per_atom": 23, "magnetic_order": "none"}, "notes_on_the_results": {"notes": ["VASP then ran HSE06 on one of the defect's structures and on the perfect cell, with the atoms held. Those are the states that were stable in r²SCAN or might become so, and the hybrid hasn't tested any other charge. The valence-band top is the perfect cell's highest level, moved by r²SCAN's step from its k-point to the true top, and the gap of 1.5 eV is HSE06's by our DFT code. These values leave out spin–orbit coupling, which narrows the ground state's gap by 0.27 eV.", "The defect is neutral at every Fermi level, with no level found in the gap. No positive state was found to be stable in the gap. No negative state was found to be stable in the gap.", "Counting from the valence-band top, the study from r²SCAN+rVV10's energies, in the same gap, has no level in the gap.", "At a charge of 0, with five unpaired electrons and 98% of the atoms' spin on one Mn, it has 4 Se at 2.54 Å, where Zn had 4 Se at 2.47 Å."]}, "run_times": {"this_property": ["Our DFT code, r²SCAN single point, 2 runs (8 atoms): 8 s (64 k-points) and 9 s (256 k-points) on 4 vCPUs.", "Our DFT code, r²SCAN single point with band energies, 3 runs (8 atoms): from 7 s (64 k-points, bands at 3 k-points) to 22 s (64 k-points, bands at 48 k-points) on 4 vCPUs, summing to 36 s.", "Our DFT code, HSE06 single point (8 atoms, 100 k-points): 50 s on 16 vCPUs (AMD EPYC).", "Our DFT code, r²SCAN DFPT Γ-point phonons, permittivity and Born charges with their ground state (8 atoms, 128 k-points, 432-point k-mesh for the density and further k-points of its own for the field's response): 63 s on 16 vCPUs (AMD EPYC).", "pydefect, finite-size charge corrections, 25 runs: 2 to 4 s each on 4 vCPUs (AMD EPYC), summing to 70 s.", "Its runs, timed or not, include those on the perfect crystal, and the semilocal search for the defect's structures."]}}